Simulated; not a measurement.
{"series": "The ions of MCp(CO)(CNMe), in the gas", "what_changes": "the central atom, M", "about": "These values are gathered from the members' own records, and the series may have further members that aren't given here. A pair of members is compared in the methods that have both. The methods disagree on it if two put it in opposite orders, each by more than any stated margin, and it's otherwise too close to tell if one is within that margin. Signs are counted likewise. A percentage is null where the mean size is within the margin. Agreement between methods doesn't show that they're right.", "quantities": [{"quantity": "the vertical ionisation energy, in eV", "methods_and_checks": ["Single points in PySCF, in a triple-zeta basis with diffuse functions (quadruple zeta for CCSD(T)), on ωB97X-D3(BJ) structures, with a shared spin–orbit shift and, unless the value is vertical, zero-point energy. A member may never have been made. The check that follows covers only the members that are marked as within it. On 24 measured vertical ionisation energies of transition metals' compounds (d⁰ and d¹⁰ halides and oxides, metallocenes and two carbonyls), ωB97M-V is off by a mean of 0.22 eV (2.3%), which passes the limit of 5% that was set beforehand, as do its trends."], "members": [{"member": "MnCp(CO)(CNMe)", "note": "The methods disagree on the spin of MnCp(CO)(CNMe): the singlet is lower in B2GP-PLYP-D3(BJ), by up to 0.10 eV. The relaxed MnCp(CO)(CNMe) is taken as the triplet in every method. In the reference determinant of B2GP-PLYP-D3(BJ), MnCp(CO)(CNMe) is a mixture of spins (⟨S²⟩ is 2.58, against 2.00 for a pure triplet), which makes B2GP-PLYP-D3(BJ) less sure.", "ωB97M-V": 5.94, "PBE0-D3(BJ)": 5.98, "r²SCAN-D4": 6.25, "B2GP-PLYP-D3(BJ)": 5.72}, {"member": "CoCp(CO)(CNMe)", "note": "It's within the check. The double hybrid lies 0.92 eV outside the other functionals' range for this value. Either side may be wrong, as where one determinant describes a species badly. In B2GP-PLYP-D3(BJ), CoCp(CO)(CNMe)⁺ at the neutral's structure slid away from the electronic state that it started in.", "ωB97M-V": 6.28, "PBE0-D3(BJ)": 6.32, "r²SCAN-D4": 6.51, "B2GP-PLYP-D3(BJ)": 7.42}, {"member": "RhCp(CO)(CNMe)", "ωB97M-V": 6.73, "PBE0-D3(BJ)": 6.71, "r²SCAN-D4": 6.7, "B2GP-PLYP-D3(BJ)": 6.81}, {"member": "IrCp(CO)(CNMe)", "ωB97M-V": 6.74, "PBE0-D3(BJ)": 6.72, "r²SCAN-D4": 6.7, "B2GP-PLYP-D3(BJ)": 6.82}], "agreement": {"margin": 0.05, "all methods": {"on_each_member's_sign": {"agree": 4, "disagree": 0}, "on_each_pair's_order": {"agree": 3, "disagree": 2, "too_close_to_tell": 1}}, "PBE0-D3(BJ) against ωB97M-V": {"on_each_member's_sign": {"agree": 4, "disagree": 0}, "on_each_pair's_order": {"agree": 5, "disagree": 0, "too_close_to_tell": 1}, "mean_difference": 0.01, "mean_absolute_difference_as_percent_of_the_mean_size": 0.5, "mean_absolute_difference_in_changes_between_members_as_percent_of_their_mean_size": 8.4}, "r²SCAN-D4 against ωB97M-V": {"on_each_member's_sign": {"agree": 4, "disagree": 0}, "on_each_pair's_order": {"agree": 5, "disagree": 0, "too_close_to_tell": 1}, "mean_difference": 0.117, "mean_absolute_difference_as_percent_of_the_mean_size": 2.4, "mean_absolute_difference_in_changes_between_members_as_percent_of_their_mean_size": 46.0}, "B2GP-PLYP-D3(BJ) against ωB97M-V": {"on_each_member's_sign": {"agree": 4, "disagree": 0}, "on_each_pair's_order": {"agree": 3, "disagree": 2, "too_close_to_tell": 1}, "mean_difference": 0.27, "mean_absolute_difference_as_percent_of_the_mean_size": 5.9, "mean_absolute_difference_in_changes_between_members_as_percent_of_their_mean_size": 143.2}}}, {"quantity": "the adiabatic ionisation energy, in eV", "methods_and_checks": ["Single points in PySCF, in a triple-zeta basis with diffuse functions (quadruple zeta for CCSD(T)), on ωB97X-D3(BJ) structures, with a shared spin–orbit shift and, unless the value is vertical, zero-point energy. A member may never have been made. Each ion has the lowest form that any start reached. Other isomers weren't searched for, and may lie lower. The check that follows covers only the members that are marked as within it. On 23 measured adiabatic ionisation energies of transition metals' compounds (small oxides, carbonyls, Cp compounds and three monofluorides), ωB97M-V is off by a mean of 0.22 eV (2.9%), which passes the limit of 5% that was set beforehand, as do its trends."], "members": [{"member": "MnCp(CO)(CNMe)", "note": "The methods disagree on the spin of MnCp(CO)(CNMe): the singlet is lower in B2GP-PLYP-D3(BJ), by up to 0.10 eV. The relaxed MnCp(CO)(CNMe) is taken as the triplet in every method. The methods disagree on the spin of MnCp(CO)(CNMe)⁺: the quartet is lower in PBE0-D3(BJ) and r²SCAN-D4, by up to 0.51 eV. The relaxed MnCp(CO)(CNMe)⁺ is taken as the sextet in every method. Its own record has more doubts.", "ωB97M-V": 5.57, "PBE0-D3(BJ)": 5.8, "B2GP-PLYP-D3(BJ)": 5.48}, {"member": "CoCp(CO)(CNMe)", "note": "The double hybrid lies 0.84 eV outside the other functionals' range for this value. Either side may be wrong, as where one determinant describes a species badly.", "ωB97M-V": 5.9, "PBE0-D3(BJ)": 6.05, "r²SCAN-D4": 6.37, "B2GP-PLYP-D3(BJ)": 7.2}, {"member": "RhCp(CO)(CNMe)", "ωB97M-V": 6.43, "PBE0-D3(BJ)": 6.51, "r²SCAN-D4": 6.59, "B2GP-PLYP-D3(BJ)": 6.69}, {"member": "IrCp(CO)(CNMe)", "ωB97M-V": 6.45, "PBE0-D3(BJ)": 6.55, "r²SCAN-D4": 6.6, "B2GP-PLYP-D3(BJ)": 6.67}]}, {"quantity": "the adiabatic electron affinity, in eV", "methods_and_checks": ["Single points in PySCF, in a triple-zeta basis with diffuse functions (quadruple zeta for CCSD(T)), on ωB97X-D3(BJ) structures, with a shared spin–orbit shift and, unless the value is vertical, zero-point energy. A member may never have been made. Each ion has the lowest form that any start reached. Other isomers weren't searched for, and may lie lower. The check that follows covers only the members that are marked as within it. On 36 measured adiabatic electron affinities of transition metals' compounds (mostly oxides and carbonyls, with only two halides), ωB97M-V is off by a mean of 0.20 eV (9.8%), which passes the limit of 12% that was set beforehand, as do its trends."], "members": [{"member": "MnCp(CO)(CNMe)", "note": "The methods disagree on the spin of MnCp(CO)(CNMe): the singlet is lower in B2GP-PLYP-D3(BJ), by up to 0.10 eV. The relaxed MnCp(CO)(CNMe) is taken as the triplet in every method. In the reference determinant of B2GP-PLYP-D3(BJ), MnCp(CO)(CNMe) is a mixture of spins (⟨S²⟩ is 2.58, against 2.00 for a pure triplet), which makes B2GP-PLYP-D3(BJ) less sure. Its own record has more doubts.", "ωB97M-V": 0.83, "PBE0-D3(BJ)": 0.96, "r²SCAN-D4": 1.32, "B2GP-PLYP-D3(BJ)": 0.9}, {"member": "CoCp(CO)(CNMe)", "note": "The double hybrid lies 2.14 eV outside the other functionals' range for this value. Either side may be wrong, as where one determinant describes a species badly. In ωB97M-V, CoCp(CO)(CNMe)⁻ is a mixture of spins (⟨S²⟩ is 1.36, against 0.75 for a pure doublet), and no energy is corrected for that.", "ωB97M-V": 0.2, "PBE0-D3(BJ)": 0.28, "r²SCAN-D4": 0.26, "B2GP-PLYP-D3(BJ)": -1.94}, {"member": "RhCp(CO)(CNMe)", "ωB97M-V": 0.06, "PBE0-D3(BJ)": 0.19, "r²SCAN-D4": 0.42, "B2GP-PLYP-D3(BJ)": 0.12}, {"member": "IrCp(CO)(CNMe)", "note": "In ωB97M-V the anion lies above the neutral and a free electron, so it's at best metastable.", "ωB97M-V": -0.17, "PBE0-D3(BJ)": -0.05, "r²SCAN-D4": 0.16, "B2GP-PLYP-D3(BJ)": -0.1}], "agreement": {"margin": 0.05, "all methods": {"on_each_member's_sign": {"agree": 2, "disagree": 2}, "on_each_pair's_order": {"agree": 4, "disagree": 2}}, "PBE0-D3(BJ) against ωB97M-V": {"on_each_member's_sign": {"agree": 3, "disagree": 0, "too_close_to_tell": 1}, "on_each_pair's_order": {"agree": 6, "disagree": 0}, "mean_difference": 0.115, "mean_absolute_difference_as_percent_of_the_mean_size": 36.5, "mean_absolute_difference_in_changes_between_members_as_percent_of_their_mean_size": 5.1}, "r²SCAN-D4 against ωB97M-V": {"on_each_member's_sign": {"agree": 3, "disagree": 1}, "on_each_pair's_order": {"agree": 5, "disagree": 1}, "mean_difference": 0.31, "mean_absolute_difference_as_percent_of_the_mean_size": 98.4, "mean_absolute_difference_in_changes_between_members_as_percent_of_their_mean_size": 42.0}, "B2GP-PLYP-D3(BJ) against ωB97M-V": {"on_each_member's_sign": {"agree": 3, "disagree": 1}, "on_each_pair's_order": {"agree": 4, "disagree": 2}, "mean_difference": -0.485, "mean_absolute_difference_as_percent_of_the_mean_size": 185.7, "mean_absolute_difference_in_changes_between_members_as_percent_of_their_mean_size": 211.5}}}, {"quantity": "the peak of the total cross section for ionisation by electrons, in Å²", "methods_and_checks": ["The binary-encounter-Bethe (BEB) model, on PySCF's Hartree–Fock orbitals with its threshold moved to DFT's ionisation energy, or on G₀W₀'s levels from ωB97X-D3(BJ). Both have core potentials beyond Ne. On 1 measured peak cross section of a transition metal's compound, BEB on Hartree–Fock's levels is off by 0.30 Å² (2.0%), but that is too few to judge."], "members": [{"member": "MnCp(CO)(CNMe)", "note": "The methods disagree on the spin of MnCp(CO)(CNMe): the singlet is lower in B2GP-PLYP-D3(BJ), by up to 0.10 eV. The relaxed MnCp(CO)(CNMe) is taken as the triplet in every method. In the reference determinant of B2GP-PLYP-D3(BJ), MnCp(CO)(CNMe) is a mixture of spins (⟨S²⟩ is 2.58, against 2.00 for a pure triplet), which makes B2GP-PLYP-D3(BJ) less sure.", "BEB on Hartree–Fock's levels": 23.0, "BEB on G₀W₀'s levels": 27.5}, {"member": "CoCp(CO)(CNMe)", "BEB on Hartree–Fock's levels": 22.3, "BEB on G₀W₀'s levels": 26.8}, {"member": "RhCp(CO)(CNMe)", "BEB on Hartree–Fock's levels": 25.1, "BEB on G₀W₀'s levels": 29.9}, {"member": "IrCp(CO)(CNMe)", "BEB on Hartree–Fock's levels": 25.5, "BEB on G₀W₀'s levels": 30.3}], "agreement": {"BEB on G₀W₀'s levels against BEB on Hartree–Fock's levels": {"on_each_member's_sign": {"agree": 4, "disagree": 0}, "on_each_pair's_order": {"agree": 6, "disagree": 0}, "mean_difference": 4.65, "mean_absolute_difference_as_percent_of_the_mean_size": 19.4, "mean_absolute_difference_in_changes_between_members_as_percent_of_their_mean_size": 10.3}}}, {"quantity": "the mean static electronic polarisability, in Å³", "methods_and_checks": ["ωB97M-V without its VV10 term, in PySCF, with all electrons in x2c-TZVPPall and diffuse functions. The polarisability is the electronic part alone, from the dipole in small static fields. The check that follows covers only the members that are marked as within it. On 16 measured polarisabilities (of hydrides, halides, three metallocenes and OsO4), ωB97M-V is off by a mean of 0.31 Å³ (3.6%), which passes the limit of 6% that was set beforehand, as do its trends."], "members": [{"member": "MnCp(CO)(CNMe)", "note": "The methods disagree on the spin of MnCp(CO)(CNMe): the singlet is lower in B2GP-PLYP-D3(BJ), by up to 0.10 eV. The relaxed MnCp(CO)(CNMe) is taken as the triplet in every method. In the reference determinant of B2GP-PLYP-D3(BJ), MnCp(CO)(CNMe) is a mixture of spins (⟨S²⟩ is 2.58, against 2.00 for a pure triplet), which makes B2GP-PLYP-D3(BJ) less sure.", "ωB97M-V": 20.6}, {"member": "CoCp(CO)(CNMe)", "ωB97M-V": 19.6}, {"member": "RhCp(CO)(CNMe)", "ωB97M-V": 20.9}, {"member": "IrCp(CO)(CNMe)", "ωB97M-V": 21.1}]}]}